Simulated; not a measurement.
{"material": "amorphous Sm₀.₉Ga₀.₁O₁.₅ on GaN", "family": "amorphous insulators on GaN and silicon carbide", "design": {"channel": "GaN", "host": "Sm", "guest": "Ga", "share": 0.1, "nitrogen": 0}, "what": "one cell of amorphous Sm₀.₉Ga₀.₁O₁.₅", "formula": "Ga4Sm36O60", "method": "Quenched from the melt with the learned potential PET-MAD, which also gave the vibrations, and relaxed with its cell in r²SCAN (our DFT code). The gap with vibrations is from one snapshot, so its difference from the gap at rest is noisy. A gap is at Γ. It passes over one filled level for every 20 anions, and up to as many empty ones that are spread over fewer than ten atoms. The optical permittivity is from r²SCAN in VASP.", "check_against_measurements": {"summary": "Barriers for holes were compared with 18 photoemission values from three groups, mostly of simple oxides on GaN. A change of insulator within one group's values was 0.63 eV off, against 1.03 eV for predicting no change, but among the metal oxides alone it was hardly better than predicting no change. Barriers for electrons failed the same check (1.6 eV off, no better than no change), and oxynitrides, the interface's own dipole and the other properties are unchecked.", "properties": {"barrier for holes": {"bar": "missed, with an error in a change of 0.63 eV, where 0.5 was allowed and predicting no change gives 1.03", "least_change_taken_as_resolved": "0.65 eV"}}, "failed": {"barrier for electrons": "an error in a change of 1.63 eV, against a bar of 0.50 and 1.60 for predicting no change"}}, "known_limit": "Against 12 measured cases on GaN and SiC, ten of this method's conduction edges were within about 0.8 eV, as often high as low. MgO's was about 3 eV too low, and that of an oxide of Al and Ti 1.5 eV too high. So a change in the barrier for electrons between insulators was no better than predicting none. Where our DFT code holds a lanthanide's 4f shell in the core, it uses pslibrary's PAW files with an added f projector. That projector was set by agreement with VASP, so a repeat in VASP isn't wholly independent.", "caveats": ["The learned potential treated Sm as Y. DFT has Sm with its 4f shell in the core, so the edges leave out any 4f levels.", "By our own rule, a cell is partly crystallised if its cations' strongest Bragg peak is over half a perfect crystal's. Glassy ones have 0.15 to 0.4 of it, and some lie between.", "The hybrid's gaps of these glasses can miss those of real films by about 2 eV either way. Silica's is 9.9 eV against a measured 8.9 (Afanas'ev and Stesmans, 2000), and MgO's barriers on GaN are 2.3 eV for holes and 0.1 for electrons, against a measured 1.2 and 2.8 (Supardan and colleagues, 2019)."], "quench_ps": 13.8, "partly_crystallised": true, "density_g_cm3": 6.854, "optical_permittivity_zz": 3.883, "gap_ev": {"r2scan": 3.705, "hse06": 4.687, "dielectric_dependent_pbe0": 5.485, "dielectric_dependent_pbe0_with_vibrations": 5.218}, "cations": {"Ga": {"anions_around": 4.25, "median_bond_angstrom": 1.87}, "Sm": {"anions_around": 6.167, "median_bond_angstrom": 2.346}}, "largest_force_left_ev_angstrom": 0.04, "structure_from_learned_potential": {"lattice_angstrom": [[11.435, 0.0, 0.0], [0.0, 11.435, 0.0], [0.0, 0.0, 11.435]], "sites_fractional": [["Ga", 0.2216, 0.5404, 0.5497], ["Sm", 0.4484, 0.8819, 0.6393], ["Ga", 0.4716, 0.3556, 0.4419], ["Sm", 0.8583, 0.6218, 0.7559], ["Sm", 0.6371, 0.1225, 0.5662], ["O", 0.1664, 0.6997, 0.9943], ["O", 0.3456, 0.0061, 0.9785], ["Sm", 0.1672, 0.8546, 0.3602], ["O", 0.3405, 0.8829, 0.4708], ["O", 0.1322, 0.4579, 0.9694], ["O", 0.1967, 0.4642, 0.2315], ["O", 0.9185, 0.2254, 0.0759], ["O", 0.7945, 0.0078, 0.6388], ["Sm", 0.7338, 0.8272, 0.5173], ["O", 0.6769, 0.5724, 0.7203], ["O", 0.4115, 0.3535, 0.2942], ["O", 0.5972, 0.4488, 0.4581], ["O", 0.1019, 0.4541, 0.4778], ["Sm", 0.6692, 0.4006, 0.8326], ["O", 0.6256, 0.8108, 0.6891], ["Sm", 0.0757, 0.5893, 0.1311], ["O", 0.3656, 0.4793, 0.5056], ["Ga", 0.3507, 0.4986, 0.2445], ["O", 0.8149, 0.9444, 0.3891], ["Sm", 0.1468, 0.5853, 0.8311], ["O", 0.9302, 0.4682, 0.1212], ["Sm", 0.6307, 0.8649, 0.0741], ["Sm", 0.8934, 0.832, 0.2488], ["O", 0.8152, 0.71, 0.3721], ["O", 0.8243, 0.498, 0.9036], ["O", 0.0056, 0.2213, 0.316], ["O", 0.1153, 0.9706, 0.0186], ["O", 0.425, 0.2131, 0.0793], ["Sm", 0.3572, 0.3216, 0.6802], ["O", 0.0712, 0.228, 0.8217], ["Sm", 0.7797, 0.5868, 0.0629], ["Sm", 0.5252, 0.5694, 0.5944], ["Sm", 0.3503, 0.0759, 0.1806], ["O", 0.3227, 0.2413, 0.8527], ["O", 0.4649, 0.2236, 0.5323], ["Sm", 0.9235, 0.1156, 0.7549], ["O", 0.3075, 0.0061, 0.7048], ["O", 0.4205, 0.7005, 0.7094], ["O", 0.8973, 0.7297, 0.5933], ["O", 0.5244, 0.9606, 0.2164], ["Sm", 0.9805, 0.8588, 0.9443], ["Sm", 0.9352, 0.0864, 0.4452], ["Sm", 0.7593, 0.1409, 0.0089], ["O", 0.5156, 0.4064, 0.7169], ["O", 0.6407, 0.6934, 0.1722], ["Sm", 0.6817, 0.0512, 0.296], ["O", 0.2159, 0.252, 0.5535], ["O", 0.4234, 0.6402, 0.2499], ["Sm", 0.5653, 0.6834, 0.8396], ["O", 0.5791, 0.7089, 0.4588], ["O", 0.0136, 0.7273, 0.8075], ["O", 0.7227, 0.77, 0.9157], ["O", 0.0308, 0.962, 0.2777], ["O", 0.8518, 0.4739, 0.3846], ["Sm", 0.466, 0.8216, 0.3406], ["Sm", 0.6856, 0.5739, 0.3434], ["Sm", 0.5609, 0.3382, 0.1231], ["O", 0.4646, 0.7499, 0.0054], ["O", 0.9574, 0.2027, 0.5909], ["O", 0.9223, 0.7249, 0.0838], ["O", 0.8561, 0.0026, 0.9033], ["Sm", 0.8453, 0.3347, 0.2537], ["Sm", 0.1973, 0.0719, 0.8543], ["Sm", 0.2642, 0.0701, 0.5251], ["Sm", 0.9698, 0.6062, 0.4428], ["O", 0.6961, 0.4574, 0.1909], ["O", 0.0555, 0.9665, 0.7773], ["O", 0.7555, 0.1763, 0.4206], ["O", 0.9948, 0.4892, 0.7462], ["O", 0.6926, 0.2098, 0.1832], ["O", 0.2611, 0.119, 0.3422], ["O", 0.2307, 0.4699, 0.7], ["O", 0.6172, 0.0115, 0.9582], ["O", 0.5975, 0.5385, 0.9737], ["Sm", 0.2877, 0.8348, 0.0383], ["Sm", 0.1784, 0.2998, 0.3475], ["Ga", 0.5055, 0.617, 0.0962], ["Sm", 0.0564, 0.8305, 0.6439], ["O", 0.6092, 0.2655, 0.9522], ["O", 0.4071, 0.4762, 0.0884], ["O", 0.8152, 0.2551, 0.8412], ["O", 0.5807, 0.9659, 0.4714], ["O", 0.096, 0.9664, 0.5106], ["O", 0.78, 0.9635, 0.1485], ["Sm", 0.2781, 0.3363, 0.0215], ["Sm", 0.9598, 0.3617, 0.9385], ["O", 0.1534, 0.6874, 0.5504], ["Sm", 0.0442, 0.105, 0.1509], ["Sm", 0.0659, 0.3418, 0.6424], ["Sm", 0.4778, 0.1265, 0.9007], ["Sm", 0.7028, 0.9409, 0.7986], ["O", 0.1954, 0.2112, 0.1329], ["O", 0.554, 0.0514, 0.7281], ["O", 0.2969, 0.876, 0.2207], ["O", 0.0575, 0.7059, 0.2992]]}, "structure_after_r2scan": {"lattice_angstrom": [[12.024, 0.365, 0.312], [0.365, 11.344, 0.143], [0.312, 0.143, 11.835]], "sites_fractional": [["Ga", 0.2126, 0.5436, 0.5404], ["Sm", 0.4639, 0.8728, 0.6175], ["Ga", 0.454, 0.3738, 0.4272], ["Sm", 0.8422, 0.6228, 0.7689], ["Sm", 0.6211, 0.187, 0.5613], ["O", 0.1545, 0.709, 0.9879], ["O", 0.3527, 0.0115, 0.9802], ["Sm", 0.1653, 0.8391, 0.3641], ["O", 0.346, 0.8738, 0.4667], ["O", 0.1242, 0.458, 0.9696], ["O", 0.1906, 0.463, 0.2229], ["O", 0.9176, 0.212, 0.0868], ["O", 0.8623, 0.9571, 0.6402], ["Sm", 0.7384, 0.8285, 0.5209], ["O", 0.6662, 0.5566, 0.7269], ["O", 0.409, 0.3664, 0.284], ["O", 0.587, 0.4359, 0.4515], ["O", 0.1052, 0.4554, 0.4769], ["Sm", 0.6859, 0.3623, 0.8107], ["O", 0.6303, 0.8214, 0.7011], ["Sm", 0.0623, 0.5861, 0.1246], ["O", 0.3603, 0.4891, 0.5069], ["Ga", 0.3331, 0.5017, 0.2279], ["O", 0.8148, 0.9507, 0.3917], ["Sm", 0.1358, 0.5843, 0.8272], ["O", 0.9241, 0.4639, 0.1145], ["Sm", 0.6347, 0.8643, 0.078], ["Sm", 0.8946, 0.8363, 0.2483], ["O", 0.807, 0.7136, 0.369], ["O", 0.8063, 0.48, 0.9065], ["O", 0.0082, 0.2201, 0.3205], ["O", 0.1251, 0.9748, 0.0132], ["O", 0.4317, 0.2221, 0.0725], ["Sm", 0.3476, 0.3131, 0.6699], ["O", 0.0796, 0.2216, 0.8125], ["Sm", 0.7713, 0.583, 0.0621], ["Sm", 0.524, 0.5547, 0.6041], ["Sm", 0.361, 0.0782, 0.1815], ["O", 0.3219, 0.2494, 0.8538], ["O", 0.4469, 0.2333, 0.5071], ["Sm", 0.943, 0.1046, 0.7597], ["O", 0.3495, 0.0299, 0.696], ["O", 0.4334, 0.6973, 0.7131], ["O", 0.8867, 0.7021, 0.591], ["O", 0.5259, 0.9597, 0.2275], ["Sm", 0.9999, 0.8517, 0.9463], ["Sm", 0.9321, 0.0857, 0.4516], ["Sm", 0.7641, 0.1324, 0.0183], ["O", 0.5258, 0.3644, 0.6937], ["O", 0.6128, 0.6927, 0.189], ["Sm", 0.6724, 0.0555, 0.3105], ["O", 0.2091, 0.2479, 0.5585], ["O", 0.3985, 0.64, 0.2442], ["Sm", 0.5637, 0.6853, 0.8478], ["O", 0.572, 0.7172, 0.4731], ["O", 0.9965, 0.7258, 0.8037], ["O", 0.7246, 0.7504, 0.9155], ["O", 0.03, 0.9582, 0.2834], ["O", 0.8485, 0.4693, 0.3818], ["Sm", 0.4607, 0.8029, 0.3265], ["Sm", 0.6843, 0.572, 0.3487], ["Sm", 0.5607, 0.3551, 0.1179], ["O", 0.4648, 0.7605, 0.0131], ["O", 0.9434, 0.2102, 0.5975], ["O", 0.9131, 0.7253, 0.0836], ["O", 0.8628, 0.9889, 0.9044], ["Sm", 0.8359, 0.3208, 0.2574], ["Sm", 0.2166, 0.0713, 0.8485], ["Sm", 0.2603, 0.0592, 0.5232], ["Sm", 0.962, 0.5991, 0.4369], ["O", 0.6969, 0.4566, 0.1979], ["O", 0.0858, 0.9548, 0.7752], ["O", 0.759, 0.1907, 0.4156], ["O", 0.99, 0.4849, 0.7663], ["O", 0.6844, 0.2111, 0.187], ["O", 0.2676, 0.1212, 0.345], ["O", 0.2211, 0.475, 0.6873], ["O", 0.6207, 0.008, 0.9527], ["O", 0.5911, 0.5395, 0.9983], ["Sm", 0.2826, 0.8379, 0.041], ["Sm", 0.1711, 0.2983, 0.3458], ["Ga", 0.4948, 0.6251, 0.1023], ["Sm", 0.0254, 0.8343, 0.6385], ["O", 0.6192, 0.2681, 0.9573], ["O", 0.3917, 0.4912, 0.0786], ["O", 0.8357, 0.2413, 0.8568], ["O", 0.5954, 0.9942, 0.5035], ["O", 0.0988, 0.9653, 0.5068], ["O", 0.767, 0.9635, 0.155], ["Sm", 0.2779, 0.3436, 0.0235], ["Sm", 0.9591, 0.3574, 0.943], ["O", 0.1436, 0.6934, 0.5277], ["Sm", 0.0585, 0.1038, 0.1561], ["Sm", 0.0582, 0.3423, 0.6438], ["Sm", 0.4886, 0.1423, 0.8995], ["Sm", 0.7202, 0.9515, 0.7914], ["O", 0.2024, 0.2148, 0.1414], ["O", 0.6375, 0.1315, 0.7418], ["O", 0.2939, 0.8815, 0.2201], ["O", 0.0503, 0.7019, 0.2925]]}, "run_times": ["r²SCAN and HSE06 on the channel's crystal in our DFT code (4 atoms): 11 s on 16 vCPUs (Intel Xeon).", "melt, quench and vibrations of the glass with PET-MAD, 6 runs (100 atoms): 1,388 to 3,920 s each on 4 vCPUs (AMD EPYC).", "r²SCAN relaxation of the glass in our DFT code, 6 runs (100 atoms): 283 to 720 s each on 16 vCPUs (Intel Xeon).", "levels of the glass in our DFT code, once with HSE06 and twice with dielectric-dependent PBE0, 6 runs (100 atoms): 407 to 651 s each on 16 vCPUs (Intel Xeon).", "melt and quench of the insulator on the channel with PET-MAD, 10 runs (277 atoms): 1,050 to 1,613 s each on 16 vCPUs (AMD EPYC).", "r²SCAN relaxation of the stack in our DFT code, 10 runs (367 atoms): 584 to 917 s each on 16 vCPUs (Intel Xeon)."]}